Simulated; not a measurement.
{"formula": "Ca3LaS4", "space_group": "Cmmm", "property": "electric field gradients and quadrupole couplings", "method": {"name": "r²SCAN", "program": "dft", "known_error": "In our tests on 74 crystals, 83 quadrupole couplings of various elements lay typically 10% from the measured ones, and within 25% four times in five, though small ones can be far off."}, "notes": ["The gradients are for atoms at rest. Vzz is the tensor's principal value of largest size. A coupling is the size of eQVzz/h, for the isotope's tabulated quadrupole moment Q (Stone, IAEA, INDC(NDS)-0833, 2021). A site's number counts its element's sites in the structure's order."], "caution": "Some of these results are doubtful; see the notes after them.", "values": {"sites": {"Ca1": {"Vzz_1e21_V_per_m2": -0.17, "asymmetry": 0.12, "isotope": "43Ca", "quadrupole_coupling_size_MHz": 0.164, "highest_NQR_line_MHz": 0.035}, "Ca2": {"Vzz_1e21_V_per_m2": 0.18, "asymmetry": 0.87, "isotope": "43Ca", "quadrupole_coupling_size_MHz": 0.174, "highest_NQR_line_MHz": 0.034}, "La": {"Vzz_1e21_V_per_m2": -0.83, "asymmetry": 0.98, "isotope": "139La", "quadrupole_coupling_size_MHz": 4.14, "highest_NQR_line_MHz": 0.796}, "S1": {"Vzz_1e21_V_per_m2": 1.12, "asymmetry": 0.16, "isotope": "33S", "quadrupole_coupling_size_MHz": 1.88, "highest_NQR_line_MHz": 0.944}, "S2": {"Vzz_1e21_V_per_m2": -1.03, "asymmetry": 0.14, "isotope": "33S", "quadrupole_coupling_size_MHz": 1.73, "highest_NQR_line_MHz": 0.868}}}, "structure": {"cell": {"a": 8.144, "b": 11.491, "c": 4.053}, "sites": [["Ca", "2a", 0, 0, 0], ["Ca", "4f", 0.25, 0.25, 0.5], ["La", "2b", 0.5, 0, 0], ["S", "4h", 0.2427, 0, 0.5], ["S", "4i", 0, 0.2473, 0]], "relaxed_in": "r²SCAN", "starting_structure": "a calculated one from the Alexandria database"}, "ground_state": {"method": "r²SCAN", "program": "dft", "energy_above_hull_meV_per_atom": 48, "magnetic_order": "none"}, "notes_on_the_results": {"notes": ["At La, a coarser mesh of k-points changes the gradient by 6%.", "At Ca1, Ca2, S1 and S2, a coarser mesh of k-points may change the gradient by up to a quarter, or by 0.04 × 10²¹ V/m² where it is small.", "Where the asymmetry is near 1, Vzz's sign and axis say little."]}, "run_times": {"this_property": ["r²SCAN single point with electric field gradients, 2 runs (8 atoms): 9 s (960 k-points) and 14 s (2,000 k-points) on 16 vCPUs (AMD EPYC)."]}}